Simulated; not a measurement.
{"formula": "Y4CuIn3", "space_group": "P4/mmm", "property": "magnetic ground state among collinear orders", "method": {"name": "r²SCAN", "program": "dft", "known_error": "On metals with no moment on V to Ni or in an f shell in our tests, it told rightly whether a magnet has a net moment or is an antiferromagnet in 4 of 7, gave moments to 7 of 18 that have no magnetic order, and made weak magnets' moments several times too large. Its competing phases and elements may have used any of our builds. Put on one zero, their energies agreed within 0.13 meV per atom in nine of ten, but about one magnetic run in fifty ended in another state."}, "notes": ["The moments are spins alone, and a site's is that within a sphere whose radius is about 0.4 of its atom's shortest bond.", "A label such as Y2 counts that element's sites, in the structure's order."], "caution": "Some of these results are doubtful; see the notes after them.", "values": {"magnetic_order": "antiferromagnetic", "kind_of_order_is_decided_in_this_method": false, "net_moment_μB_per_formula_unit": 0.0, "site_moments_μB": {"Y2": [0.16, -0.16]}, "list_of_orders": [{"order": "the ground state's order (spins opposed in all of the Y2–Y2 pairs at 4.26 Å and none at 11.83 Å)", "energy_meV_per_magnetic_atom": -0.7}, {"order": "spins opposed in all of the Y2–Y2 pairs at 4.26 Å and all at 11.83 Å", "energy_meV_per_magnetic_atom": -0.4}, {"order": "spins opposed in none of the Y2–Y2 pairs at 4.26 Å and all at 11.83 Å", "energy_meV_per_magnetic_atom": -0.3}, {"order": "parallel spins (0.1 μB on Y)", "energy_meV_per_magnetic_atom": 0}]}, "structure": {"cell": {"a": 3.531, "c": 16.09}, "sites": [["Y", "2g", 0, 0, 0.1044], ["Y", "2g", 0, 0, 0.3675], ["Cu", "1c", 0.5, 0.5, 0], ["In", "1d", 0.5, 0.5, 0.5], ["In", "2h", 0.5, 0.5, 0.2355]], "relaxed_in": "r²SCAN", "starting_structure": "a calculated one from the Alexandria database"}, "ground_state": {"method": "r²SCAN", "program": "dft", "energy_above_hull_meV_per_atom": 39}, "notes_on_the_results": {"notes": ["By their coarse meshes of k-points, the list's energies can be several meV off.", "The magnetic order is undecided, since the lowest states are too close to rank with confidence. One of them has a net moment of 0.4 μB per formula unit, and the values are for another. Spins are parallel out to 3.53 Å, and opposed in all of the Y2–Y2 pairs at 4.26 Å and in none at 4.99 Å. The spins form (001) layers 4.3 to 11.8 Å apart, two up and two down. Only some starts reach its moments, and DFT often gives such a metal moments that the real one lacks, so this one's may not be real.", "This is the lowest state found from 13 collinear starts. The list's distances and energies, per magnetic atom, are from rougher runs with fewer k-points, on the structure relaxed from parallel spins. With the full k-points, and relaxed only where that promised a gain, this state lies 1.3 meV per magnetic atom below parallel spins. Relaxing this order promised next to no gain, so its structure is the one to which the parallel start relaxed. The list leaves out the state without moments, which lies at +7.8. The atoms that count as magnetic here are half of the Y."]}}